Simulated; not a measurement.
{"formula": "CaGeSiO5", "space_group": "C2/c", "property": "surface energy and band edges", "of": {"face": "(0 1 1)", "termination": "O, with 2 O at 0.84 Å and CaO at 1.31 Å beneath it as cut"}, "method": {"name": "r²SCAN on a slab, with HSE06 for the band edges that are marked so", "program": "dft", "known_error": "In our tests on ten faces, ionisation energies were on average 0.4 eV off in HSE06 and 0.8 in r²SCAN, and up to 1.1 and 1.7 too low (MgO), and seven faces' affinities 0.3 and 0.4 eV off on average, and up to 0.9 and 1.2; the surface energy is untested."}, "notes": ["The band edges are the crystal's own, and leave out the face's states in the gap.", "The cut isn't flat, but goes round some atoms.", "The slab is bare and stoichiometric. A learned potential (PET-OMat) chose its cut and starting positions, from which r²SCAN relaxed it, with its middle held. A reconstruction may have been missed.", "The remaining notes are on the crystal's structure and ground state.", "The gap in r²SCAN is typically 20 to 30% too narrow, by our tests."], "caution": "Some of these results are doubtful; see the notes after them.", "values": {"surface_energy_J_per_m2": 1.5, "ionisation_energy_eV": 7.3, "electron_affinity_eV": 2.74, "ionisation_energy_hse06_eV": 8.16, "electron_affinity_hse06_eV": 2.43, "gap_at_face_eV": 3.76, "filled_surface_states_above_valence_top_eV": 0.59, "empty_surface_states_below_conduction_bottom_eV": 0.2, "tensile_surface_stress_averaged_over_directions_N_per_m": -0.2, "outer_atoms_move_out_from_slab_middle_A": {"O": -0.11}}, "structure": {"cell": {"a": 6.483, "b": 8.606, "c": 6.767, "beta": 113.52}, "sites": [["Ca", "4e", 0, 0.3326, 0.25], ["Ge", "4a", 0, 0, 0], ["Si", "4e", 0, 0.6843, 0.25], ["O", "4e", 0, 0.0714, 0.25], ["O", "8f", 0.1014, 0.2063, 0.6121], ["O", "8f", 0.1887, 0.433, 0.9148]], "relaxed_in": "r²SCAN", "starting_structure": "a calculated one from the Open Quantum Materials Database", "slab": {"atoms": 112, "thickness_A": 17.6, "surface_cell": {"a": 6.48, "b": 10.95, "gamma": 104.3}}}, "ground_state": {"method": "r²SCAN", "program": "dft", "energy_above_hull_meV_per_atom": 0, "magnetic_order": "none"}, "notes_on_the_results": {"notes": ["Relaxing moves Ca atoms by up to 1.2 Å, so the values are of a face that has rearranged, and may no longer end as it was cut.", "The surface stress isn't converged with thickness: a thinner slab gives -0.5 N/m.", "The cut breaks 11.6 Ca–O (2.39 to 2.52 Å) and 8.7 Ge–O (1.80 to 1.95 Å) bonds per nm², besides 5.8 Ca–O (3.10 Å) contacts, for the two new faces together.", "Another cut of this face, which the learned potential puts about as low or lower, wasn't calculated to the end or failed a check."]}, "run_times": {"this_property": ["The learned potential PET-OMat, first guess at the structure, which DFT may not use (16 atoms): 11 s on 4 vCPUs (AMD EPYC).", "The learned potential PET-OMat, screening and relaxations of candidate slabs, 3 runs (at most 128 atoms): from 2.0 min (1 face) to 18 min (15 faces) on 16 vCPUs, summing to 24 min.", "r²SCAN relaxation in a fixed cell, 7 runs (cell with vacuum): from 16 s (48 atoms, 9 k-points, 6 steps) to 53 s (112 atoms, 6 k-points, 9 steps) on 16 vCPUs (AMD EPYC), summing to 4.1 min.", "r²SCAN single point, 9 runs (cell with vacuum): from 10 s (48 atoms, 6 k-points) to 44 s (112 atoms, 8 k-points) on 16 vCPUs, summing to 3.4 min.", "r²SCAN single point, 4 runs: from 10 s (16 atoms, 81 k-points) to 26 s (64 atoms, 4 k-points, cell with vacuum) on 4 vCPUs (AMD EPYC), summing to 62 s.", "r²SCAN single point with band energies, 3 runs (cell with vacuum): from 68 s (96 atoms, 9 k-points, bands at 16 k-points) to 87 s (112 atoms, 8 k-points, bands at 17 k-points) on 16 vCPUs, summing to 4.0 min.", "r²SCAN single point with band energies, 2 runs (16 atoms, bands at 1 k-point): 7 s (30 k-points) and 11 s (45 k-points) on 4 vCPUs (AMD EPYC).", "HSE06 single point with band energies (16 atoms, 30 k-points, bands at 1 k-point): 8 s on 16 vCPUs (AMD EPYC).", "HSE06 single point, 3 runs (cell with vacuum): from 38 s (48 atoms, 6 k-points) to 60 s (80 atoms, 4 k-points) on 16 vCPUs (AMD EPYC), summing to 2.4 min.", "Together these used 10 vCPU-hours.", "These runs were for 4 cuts of its faces together."]}}